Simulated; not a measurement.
{"series": "on bare Cu(111): BL₃ dissociates at its bond to L", "what_changes": "the ligand L", "about": "These values are gathered from the members' own records, and the series may have further members that aren't given here. A pair of members is compared in the methods that have both. The methods disagree on it if two put it in opposite orders, each by more than any stated margin, and it's otherwise too close to tell if one is within that margin. Signs are counted likewise. A percentage is null where the mean size is within the margin. Agreement between methods doesn't show that they're right.", "quantities": [{"quantity": "the barrier from the lowest earlier minimum on the surface to the saddle, in eV", "methods_and_checks": ["Plane-wave PAW DFT on slabs in the DFT code, with no zero-point terms. A learned potential proposed the structures, r²SCAN+rVV10 converged them, and any other method is a single point on those. This sort of step missed our check against measurements. Against 10 barriers from the gas to the dissociation of H₂, CH₄ and NH₃ on elemental metals, derived from experiments, r²SCAN+rVV10 was off by 0.34 eV on average (55% of their mean size), and too low in 9. Of 24 differences over 0.3 eV between those cases, r²SCAN+rVV10 had the right sign in 24, and was off by 0.26 eV (35%) on average. Most of the references are for a rigid face, where ours relaxes. That of H₂ on Ru is on the way in from the gas, where ours is a later saddle. No precursor was checked. RPBE has no dispersion term, so can put a state that dispersion binds, as it does a large adsorbed molecule, far too high. The methods' agreement is therefore also counted without it."], "members": [{"member": "Cl", "r²SCAN+rVV10": 0.16, "rev-vdW-DF2": 0.17, "RPBE": 0.2}, {"member": "H (monomer)", "r²SCAN+rVV10": 0.59, "rev-vdW-DF2": 0.59, "RPBE": 0.58}], "agreement": {"margin": 0.03, "all methods but RPBE": {"on_each_member's_sign": {"agree": 2, "disagree": 0}, "on_each_pair's_order": {"agree": 1, "disagree": 0}}, "all methods": {"on_each_member's_sign": {"agree": 2, "disagree": 0}, "on_each_pair's_order": {"agree": 1, "disagree": 0}}, "rev-vdW-DF2 against r²SCAN+rVV10": {"on_each_member's_sign": {"agree": 2, "disagree": 0}, "on_each_pair's_order": {"agree": 1, "disagree": 0}, "mean_difference": 0.005, "mean_absolute_difference_as_percent_of_the_mean_size": 1.3, "mean_absolute_difference_in_changes_between_members_as_percent_of_their_mean_size": 2.3}, "RPBE against r²SCAN+rVV10": {"on_each_member's_sign": {"agree": 2, "disagree": 0}, "on_each_pair's_order": {"agree": 1, "disagree": 0}, "mean_difference": 0.015, "mean_absolute_difference_as_percent_of_the_mean_size": 6.7, "mean_absolute_difference_in_changes_between_members_as_percent_of_their_mean_size": 11.6}}}, {"quantity": "the largest rise on the whole way from the reactants to the products, any desorption included, in eV", "methods_and_checks": ["Plane-wave PAW DFT on slabs in the DFT code, with no zero-point terms. A learned potential proposed the structures, r²SCAN+rVV10 converged them, and any other method is a single point on those. This sort of step missed our check against measurements. Against 10 barriers from the gas to the dissociation of H₂, CH₄ and NH₃ on elemental metals, derived from experiments, r²SCAN+rVV10 was off by 0.34 eV on average (55% of their mean size), and too low in 9. Of 24 differences over 0.3 eV between those cases, r²SCAN+rVV10 had the right sign in 24, and was off by 0.26 eV (35%) on average. Most of the references are for a rigid face, where ours relaxes. That of H₂ on Ru is on the way in from the gas, where ours is a later saddle. No precursor was checked. RPBE has no dispersion term, so can put a state that dispersion binds, as it does a large adsorbed molecule, far too high. The methods' agreement is therefore also counted without it."], "members": [{"member": "Cl", "r²SCAN+rVV10": 0.16, "rev-vdW-DF2": 0.17, "RPBE": 1.03}, {"member": "H (monomer)", "r²SCAN+rVV10": 0.59, "rev-vdW-DF2": 0.59, "RPBE": 0.58}], "agreement": {"margin": 0.03, "all methods but RPBE": {"on_each_member's_sign": {"agree": 2, "disagree": 0}, "on_each_pair's_order": {"agree": 1, "disagree": 0}}, "all methods": {"on_each_member's_sign": {"agree": 2, "disagree": 0}, "on_each_pair's_order": {"agree": 0, "disagree": 1}}, "rev-vdW-DF2 against r²SCAN+rVV10": {"on_each_member's_sign": {"agree": 2, "disagree": 0}, "on_each_pair's_order": {"agree": 1, "disagree": 0}, "mean_difference": 0.005, "mean_absolute_difference_as_percent_of_the_mean_size": 1.3, "mean_absolute_difference_in_changes_between_members_as_percent_of_their_mean_size": 2.3}, "RPBE against r²SCAN+rVV10": {"on_each_member's_sign": {"agree": 2, "disagree": 0}, "on_each_pair's_order": {"agree": 0, "disagree": 1}, "mean_difference": 0.43, "mean_absolute_difference_as_percent_of_the_mean_size": 117.3, "mean_absolute_difference_in_changes_between_members_as_percent_of_their_mean_size": 204.7}}}, {"quantity": "the saddle's energy from the gas, in eV", "methods_and_checks": ["Plane-wave PAW DFT on slabs in the DFT code, with no zero-point terms. A learned potential proposed the structures, r²SCAN+rVV10 converged them, and any other method is a single point on those. This sort of step missed our check against measurements. Against 10 barriers from the gas to the dissociation of H₂, CH₄ and NH₃ on elemental metals, derived from experiments, r²SCAN+rVV10 was off by 0.34 eV on average (55% of their mean size), and too low in 9. Of 24 differences over 0.3 eV between those cases, r²SCAN+rVV10 had the right sign in 24, and was off by 0.26 eV (35%) on average. Most of the references are for a rigid face, where ours relaxes. That of H₂ on Ru is on the way in from the gas, where ours is a later saddle. No precursor was checked. RPBE has no dispersion term, so can put a state that dispersion binds, as it does a large adsorbed molecule, far too high. The methods' agreement is therefore also counted without it."], "members": [{"member": "Cl", "r²SCAN+rVV10": -0.58, "rev-vdW-DF2": -0.16, "RPBE": 1.03}, {"member": "H (monomer)", "r²SCAN+rVV10": -1.11, "rev-vdW-DF2": -0.76, "RPBE": -0.22}], "agreement": {"margin": 0.03, "all methods but RPBE": {"on_each_member's_sign": {"agree": 2, "disagree": 0}, "on_each_pair's_order": {"agree": 1, "disagree": 0}}, "all methods": {"on_each_member's_sign": {"agree": 1, "disagree": 1}, "on_each_pair's_order": {"agree": 1, "disagree": 0}}, "rev-vdW-DF2 against r²SCAN+rVV10": {"on_each_member's_sign": {"agree": 2, "disagree": 0}, "on_each_pair's_order": {"agree": 1, "disagree": 0}, "mean_difference": 0.385, "mean_absolute_difference_as_percent_of_the_mean_size": 45.6, "mean_absolute_difference_in_changes_between_members_as_percent_of_their_mean_size": 13.2}, "RPBE against r²SCAN+rVV10": {"on_each_member's_sign": {"agree": 1, "disagree": 1}, "on_each_pair's_order": {"agree": 1, "disagree": 0}, "mean_difference": 1.25, "mean_absolute_difference_as_percent_of_the_mean_size": 147.9, "mean_absolute_difference_in_changes_between_members_as_percent_of_their_mean_size": 135.8}}}, {"quantity": "the adsorption energy, in eV", "methods_and_checks": ["Plane-wave PAW DFT on slabs in the DFT code, with no zero-point terms. A learned potential proposed the structures, r²SCAN+rVV10 converged them, and any other method is a single point on those. This sort of step missed our check against measurements. Against 10 barriers from the gas to the dissociation of H₂, CH₄ and NH₃ on elemental metals, derived from experiments, r²SCAN+rVV10 was off by 0.34 eV on average (55% of their mean size), and too low in 9. Of 24 differences over 0.3 eV between those cases, r²SCAN+rVV10 had the right sign in 24, and was off by 0.26 eV (35%) on average. Most of the references are for a rigid face, where ours relaxes. That of H₂ on Ru is on the way in from the gas, where ours is a later saddle. No precursor was checked. RPBE has no dispersion term, so can put a state that dispersion binds, as it does a large adsorbed molecule, far too high. The methods' agreement is therefore also counted without it."], "members": [{"member": "Cl", "r²SCAN+rVV10": -0.73, "rev-vdW-DF2": -0.34, "RPBE": 0.83}, {"member": "H (monomer)", "r²SCAN+rVV10": -1.69, "rev-vdW-DF2": -1.35, "RPBE": -0.8}], "agreement": {"margin": 0.03, "all methods but RPBE": {"on_each_member's_sign": {"agree": 2, "disagree": 0}, "on_each_pair's_order": {"agree": 1, "disagree": 0}}, "all methods": {"on_each_member's_sign": {"agree": 1, "disagree": 1}, "on_each_pair's_order": {"agree": 1, "disagree": 0}}, "rev-vdW-DF2 against r²SCAN+rVV10": {"on_each_member's_sign": {"agree": 2, "disagree": 0}, "on_each_pair's_order": {"agree": 1, "disagree": 0}, "mean_difference": 0.365, "mean_absolute_difference_as_percent_of_the_mean_size": 30.2, "mean_absolute_difference_in_changes_between_members_as_percent_of_their_mean_size": 5.2}, "RPBE against r²SCAN+rVV10": {"on_each_member's_sign": {"agree": 1, "disagree": 1}, "on_each_pair's_order": {"agree": 1, "disagree": 0}, "mean_difference": 1.23, "mean_absolute_difference_as_percent_of_the_mean_size": 101.2, "mean_absolute_difference_in_changes_between_members_as_percent_of_their_mean_size": 69.8}}}, {"quantity": "the reaction energy, in eV", "methods_and_checks": ["Plane-wave PAW DFT on slabs in the DFT code, with no zero-point terms. A learned potential proposed the structures, r²SCAN+rVV10 converged them, and any other method is a single point on those. This sort of step missed our check against measurements. Against 10 barriers from the gas to the dissociation of H₂, CH₄ and NH₃ on elemental metals, derived from experiments, r²SCAN+rVV10 was off by 0.34 eV on average (55% of their mean size), and too low in 9. Of 24 differences over 0.3 eV between those cases, r²SCAN+rVV10 had the right sign in 24, and was off by 0.26 eV (35%) on average. Most of the references are for a rigid face, where ours relaxes. That of H₂ on Ru is on the way in from the gas, where ours is a later saddle. No precursor was checked. RPBE has no dispersion term, so can put a state that dispersion binds, as it does a large adsorbed molecule, far too high. The methods' agreement is therefore also counted without it."], "members": [{"member": "Cl", "r²SCAN+rVV10": -1.12, "rev-vdW-DF2": -0.62, "RPBE": 0.57}, {"member": "H (monomer)", "r²SCAN+rVV10": -1.33, "rev-vdW-DF2": -0.95, "RPBE": -0.41}], "agreement": {"margin": 0.03, "all methods but RPBE": {"on_each_member's_sign": {"agree": 2, "disagree": 0}, "on_each_pair's_order": {"agree": 1, "disagree": 0}}, "all methods": {"on_each_member's_sign": {"agree": 1, "disagree": 1}, "on_each_pair's_order": {"agree": 1, "disagree": 0}}, "rev-vdW-DF2 against r²SCAN+rVV10": {"on_each_member's_sign": {"agree": 2, "disagree": 0}, "on_each_pair's_order": {"agree": 1, "disagree": 0}, "mean_difference": 0.44, "mean_absolute_difference_as_percent_of_the_mean_size": 35.9, "mean_absolute_difference_in_changes_between_members_as_percent_of_their_mean_size": 57.1}, "RPBE against r²SCAN+rVV10": {"on_each_member's_sign": {"agree": 1, "disagree": 1}, "on_each_pair's_order": {"agree": 1, "disagree": 0}, "mean_difference": 1.31, "mean_absolute_difference_as_percent_of_the_mean_size": 106.5, "mean_absolute_difference_in_changes_between_members_as_percent_of_their_mean_size": 366.7}}}]}